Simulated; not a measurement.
{"formula": "Au2SiS3", "space_group": "Cmc2_1", "property": "relaxed structure and formation energy", "method": {"name": "r²SCAN+rVV10", "program": "our DFT code", "known_error": "On layered crystals in our tests, it missed measured formation enthalpies by 0.08 eV per atom and volumes by 1.9% on average. Its competing phases and elements may have used one too. Put on one zero, their energies agreed within 0.13 meV per atom in nine of ten, but about one magnetic run in fifty ended in another state."}, "notes": ["A learned potential took the relaxation's first steps, and DFT finished it. No distortion of lower symmetry was looked for, except any that an order of spins or orbitals brings, so the crystal may be unstable against one.", "The values with spin–orbit coupling rest on a further run, with no atom moved. All the others leave it out. In our tests on six compounds, our DFT code and VASP differed by 0.01 eV per atom on average in the coupling's effect on the formation energy.", "The hull is built from a list of measured and predicted phases of these elements, in the same method. Most of those were relaxed by a learned potential and then loosely by DFT, which in a few left the potential's cell as it was.", "In our tests the cohesive energies of 22 transition metals missed by 0.4 eV per atom on average, and a compound carries its elements' errors in proportion.", "A label such as S1 counts that element's sites, in the structure's order.", "The formation energy is relative to fcc Au, diamond Si and orthorhombic S₈.", "The gap in r²SCAN+rVV10 is typically 20 to 30% too narrow, by our tests.", "With spin–orbit coupling a gap in r²SCAN+rVV10 is usually too narrow, so it needn't be nearer the real one than the gap without."], "structure": {"cell": {"a": 11.635, "b": 7.799, "c": 5.9}, "sites": [["Au", "8b", 0.1338, 0.0064, 0], ["Si", "4a", 0, 0.3621, 0.3359], ["S", "4a", 0, 0.3838, 0.7034], ["S", "8b", 0.1561, 0.2297, 0.2591]], "relaxed_in": "r²SCAN+rVV10", "before_relaxation": {"source": "a calculated one from the Alexandria database", "space_group": "Cmc2_1", "cell": {"a": 13.438, "b": 7.845, "c": 5.989}, "sites": [["Au", "8b", 0.1211, 0.0053, 0], ["Si", "4a", 0, 0.36, 0.3239], ["S", "4a", 0, 0.3879, 0.6873], ["S", "8b", 0.1385, 0.2291, 0.257]]}}, "values": {"formation_energy_eV_per_atom": -0.339, "energy_above_hull_meV_per_atom": 67, "cohesive_energy_eV_per_atom": 3.95, "band_gap_eV": 1.32, "gap_is_direct": false, "least_direct_gap_eV": 1.79, "density_g_per_cm3": 6.43, "volume_Å3_per_atom": 22.31, "magnetic_order": "none", "formation_energy_with_spin_orbit_eV_per_atom": -0.325, "band_gap_with_spin_orbit_eV": 1.21, "least_direct_gap_with_spin_orbit_eV": 1.62, "dimensions_of_bonding": 2, "is_polar": true, "nearest_neighbours_Å": {"Si–S": 2.13, "Au–S": 2.33}, "neighbours": {"Au": "2 S at 2.33 and 2.34 Å (167° apart) and 2 Au at 2.95 Å [2 more S at 3.50 to 3.60 Å]", "Si": "4 S (1 at 2.13, 2 at 2.14 and 1 at 2.18 Å) [SiS₄ tetrahedron, angles 104 to 116°]", "S1": "2 Si at 2.13 and 2.18 Å (116° apart)", "S2": "1 Si at 2.14 Å and 2 Au at 2.33 and 2.34 Å"}, "shortest_distances_of_other_pairs_Å": {"Au–Si": 3.41, "Si–Si": 3.65}, "lowest_mixture_of_other_formulas": [{"formula": "SiS2", "space_group": "P2_1/c", "share_of_atoms": 0.5, "formation_energy_eV_per_atom": -0.753, "structure_is_from": "the Materials Project"}, {"formula": "AuS", "space_group": "C2/m", "share_of_atoms": 0.333, "formation_energy_eV_per_atom": -0.089, "structure_is_from": "our own calculations"}, {"formula": "Au", "share_of_atoms": 0.167}], "energy_above_that_mixture_meV_per_atom": 67}, "notes_on_the_results": {"notes": ["Through its 4 S, Si shares corners with 2 Si (Si–S–Si 116°). That count leaves out Au.", "The strongest bonds, judged by their lengths, form layers, and the shortest contact between those is Au–S at 3.50 Å.", "Another structure of this formula, one built by analogy with a form of Ag₂SiS₃, in space group Pnnm, lies 7 meV per atom below the crystal. That structure has a formation energy of −0.346 eV per atom and 22.5 Å³ per atom, and is listed with 24 atoms in its primitive cell. On its own mesh of k-points, that structure's gap is 1.5 eV in r²SCAN+rVV10.", "The SiS₂ in the mixture lies 7 meV per atom below a measured form, which is in space group Ibam (COD 1010272).", "No moments survive from a start with parallel spins.", "The band gap is indirect, from Γ to a point near k = (1, 0.25, 0). The least direct gap lies at a point near k = (1, 0.25, 0). Here k is in the reciprocal axes of the conventional cell."]}, "run_times": {"relaxation_and_ground_state": ["The learned potential PET-MAD, first guess at the structure, which DFT may not use (12 atoms): 14 s on 4 vCPUs (AMD EPYC).", "Our DFT code, r²SCAN+rVV10 single point, 2 runs (12 atoms): 12 s (24 k-points) and 19 s (36 k-points, spin-polarised) on 4 vCPUs (AMD EPYC).", "Our DFT code, r²SCAN+rVV10 relaxation, 2 runs (12 atoms, 36 k-points): 32 s (5 steps) and 40 s (9 steps) on 4 vCPUs (AMD EPYC).", "Our DFT code, r²SCAN+rVV10 relaxation (12 atoms, 160 k-points, 2 steps): 11 s on 16 vCPUs (AMD EPYC).", "Our DFT code, r²SCAN+rVV10 single point with band energies (12 atoms, 36 k-points, bands at 57 k-points): 12 s on 16 vCPUs (AMD EPYC).", "Our DFT code, r²SCAN+rVV10 single point with band energies (12 atoms, 36 k-points, bands at 23 k-points): 21 s on 4 vCPUs (AMD EPYC).", "Our DFT code, r²SCAN+rVV10+SOC single point with band energies, 2 runs (12 atoms, 24 k-points): 14 s (bands at 12 k-points) and 17 s (with a search for the band edges over many further k-points) on 16 vCPUs (AMD EPYC).", "Together these used 24 vCPU-minutes."]}}